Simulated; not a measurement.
{"formula": "BaWF7", "space_group": "P2_1/m", "property": "band gap", "method": {"name": "HSE06, without phonons or spin–orbit coupling", "program": "dft", "known_error": "In our one test on a magnet of a 4d or 5d metal HSE06's gap was about 2 eV wider than the measured one, and in 44 magnetic insulators of 3d metals it missed by 0.7 eV on average."}, "notes": ["Those differ slightly, which adds to the error of any difference between the runs, and can by itself fail a check.", "Spin–orbit coupling, which is left out, may change this gap.", "An atomic sphere holds only a third to three quarters of a 4d or 5d ion's spin.", "Coordinates of k are in the reciprocal axes of the conventional cell.", "The remaining notes are on the crystal's structure and ground state.", "The gap in r²SCAN+U may be too narrow, but a U on Mo or W can also open a gap in a crystal that is really a metal.", "The magnetic orders were compared without spin–orbit coupling, which is strong on W, and can change which is lowest.", "r²SCAN+U can choose the wrong magnetic order, or give one to a crystal that really has none.", "A U can give moments to a compound with one d electron that really has none, as it does the metal SrVO₃, and VO₂, whose ions really pair."], "caution": "The crystal's structure or ground state is in some doubt; see the notes after the results.", "structure": {"cell": {"a": 5.029, "b": 7.491, "c": 6.912, "beta": 94.13}, "sites": [["Ba", "2e", 0.0339, 0.25, 0.2986], ["W", "2e", 0.4561, 0.25, 0.7751], ["F", "2e", 0.1499, 0.25, 0.9326], ["F", "2e", 0.5799, 0.25, 0.5104], ["F", "2e", 0.6128, 0.25, 0.0441], ["F", "4f", 0.2013, 0.0799, 0.6434], ["F", "4f", 0.321, 0.5421, 0.2064]], "relaxed_in": "r²SCAN+U (U = 3 eV on W)", "starting_structure": "a guess, made by putting other elements into another crystal's structure, and relaxing or resizing it with learned potentials"}, "values": {"band_gap_eV": 1.89, "gap_type": "direct", "valence_top_at": "zone-boundary point k = (0, 0, 0.5)", "conduction_bottom_at": "zone-boundary point k = (0, 0, 0.5)", "least_direct_gap_eV": 1.89, "band_gap_with_spin_orbit_eV": null, "sizes_of_the_largest_moments_within_atomic_spheres_μB": {"W": 0.46}}, "ground_state": {"method": "r²SCAN+U", "program": "dft", "energy_above_hull_meV_per_atom": 0, "band_gap_eV": 1.86, "band_gap_with_spin_orbit_eV": 1.85, "magnetic_order": "ferromagnetic", "kind_of_order_is_decided_in_this_method": false}, "notes_on_the_results": {"notes": ["Both edges belong to the majority spin.", "HSE06 with spin–orbit coupling isn't set up here for magnets. The change that the coupling makes in r²SCAN+U would leave a gap of 1.87 eV, but what it does to this partly filled shell there needn't hold in HSE06.", "The remaining notes are on the crystal's structure and ground state.", "Learned potentials relaxed some other structures of this formula and put them higher, and DFT didn't calculate them, so one may still be lower.", "The magnetic order is undecided, since the lowest states are too close to rank with confidence.", "The gap depends on the order: in r²SCAN+U and on the same k-points, another state, with opposed spins and no net moment, has a gap that is 0.07 eV wider."]}, "run_times": {"this_property": ["HSE06 single point with band energies (18 atoms, 36 k-points, bands at 6 k-points, spin-polarised): 54 s on 16 vCPUs (AMD EPYC).", "PBEsol+U single point, 2 runs (18 atoms, 12 k-points, spin-polarised): 9 s each on 4 vCPUs (AMD EPYC).", "PBEsol+U search for the lowest filling of the orbitals (18 atoms, 12 k-points, spin-polarised, light settings): 86 s on 4 vCPUs (AMD EPYC).", "HSE06 single point with band energies (18 atoms, 36 k-points, bands at 6 k-points, spin-polarised): 5.4 min on 16 vCPUs (AMD EPYC).", "Together these used 1.8 vCPU-hours."]}}